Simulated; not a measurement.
{"formula": "Rb2Te3", "space_group": "Pnma", "property": "point defect", "of": {"defect": "Se on Te's site", "site": ["Te", "4c", 0.0139, 0.25, 0.7024]}, "method": {"name": "r²SCAN+rVV10 supercell at one k-point, searched from several starting structures in PBEsol, corrected for its size, and set against HSE06's band edges", "program": "VASP 6.6.1, with our DFT code for the band edges and the permittivity, and pydefect 0.10.1 for the correction"}, "notes": ["Charges from +2 to −2 were calculated, in a supercell of 60 atoms whose images lie 10.6 Å apart. There, at one mean-value k-point, away from Γ, VASP relaxed 18 defect structures with PBEsol, and then, with r²SCAN+rVV10, the best at each charge that the defect held. A relaxation stops, often at its first step in the second functional, once it is predicted to gain under 4 meV more in the first or 8 meV in the second, and that gain is counted. One that runs out of steps may have up to 50 meV left. The size correction (after Kumagai and Oba) uses a static permittivity of 5.3 to 17.6 by axis. Of three sites it is on the one that is lowest at a charge of 0, by 0.00 and 0.25 eV in PBEsol. Its other charges were started only there, and on another site its levels may differ.", "The remaining notes are on the crystal's structure and ground state.", "Without spin–orbit coupling, a narrow gap in r²SCAN+rVV10 of a compound of Sb, Te, Hg or Tl can be too wide as well as too narrow."], "caution": "Some of these results are doubtful; see the notes after them.", "structure": {"cell": {"a": 16.203, "b": 10.618, "c": 4.646}, "sites": [["Rb", "8d", 0.1234, 0.0314, 0.2188], ["Te", "4c", 0.0139, 0.25, 0.7024], ["Te", "4c", 0.2413, 0.25, 0.7822], ["Te", "4c", 0.376, 0.25, 0.1744]], "relaxed_in": "r²SCAN+rVV10", "starting_structure": "a measured one from the Crystallography Open Database"}, "values": {"host_band_gap_eV": 1.39, "stable_charges": [0, -2], "transition_levels": [{"charges": "0/-2", "above_valence_band_eV": 1.27, "below_conduction_band_eV": 0.11}], "formation_energy_with_fermi_level_at_valence_band_top_eV": {"0": 0.1, "-1": 1.66, "-2": 2.65}, "formation_energy_with_fermi_level_in_mid_gap_eV": 0.1, "growth_for_these_energies": {"favours_the_defect": "most", "chemical_potentials_from_elements_at_0_K_eV": {"Se": -0.36, "Te": -0.07}, "in_equilibrium_with": ["solid Rb₂TeSe₂ from our own calculations"]}, "capture_of_a_carrier": {"charge_before": -2, "captures": "hole", "zero_phonon_line_eV": 0.98, "relaxation_energy_eV": 0.27, "mean_phonon_energy_meV": 9, "huang_rhys_factor": 30.0, "classical_barrier_to_nonradiative_capture_eV": 0.47, "emission_peak_if_radiative_eV": 0.71, "emission_width_at_300_K_eV": 0.28}}, "ground_state": {"method": "r²SCAN+rVV10", "program": "our DFT code", "energy_above_hull_meV_per_atom": 0, "magnetic_order": "none"}, "notes_on_the_results": {"notes": ["Aligned by the mean electrostatic potential, HSE06's valence-band top lies 0.29 eV below r²SCAN+rVV10's, and its conduction-band bottom 0.18 eV above r²SCAN+rVV10's, whose gap is 0.92 eV with the supercell's settings. These values leave out spin–orbit coupling, which hardly changes the ground state's gap. Unless it is said below, a deep level stays put while those edges move, so its depth changes by that edge's shift.", "The level (0/−2) takes more than one electron at once (negative U), and there the charge −1 lies 0.29 eV higher.", "At a charge of 0, it has 1 Te at 2.63 Å, where Te had 1 Te at 2.84 Å. At a charge of −2, it has 1 Te at 2.73 Å, where Te had 1 Te at 2.84 Å (of which 1 Te is now 4.23 Å away), and lies 0.4 Å off the site, and one Te atom has moved 1.4 Å away from the defect's site.", "At a charge of −2 the defect can capture a hole from the valence-band top, which frees 0.98 eV. The atoms then move, by 7.9 amu^½ Å in mass-weighted distance, and give 0.27 eV to phonons, so the emission peaks at 0.71 eV. Of that relaxation, 0.08 eV is the correction for the cell's size, mostly for the ions' polarisation beyond it. The motion and its forces are only those within the cell. By the forces that set off that motion, the phonons' mean energy is 9 meV, and so the Huang–Rhys factor is 30. That makes the band 0.12 eV wide at half its height in the cold, and 0.28 eV at 300 K. The two states' parabolas cross 0.47 eV up, which is the classical barrier to capture without light. Any error in HSE06's gap passes into these energies. This capture is at the level (−1/−2), 0.98 eV above the valence-band top and 0.40 eV below the conduction-band bottom. That isn't among the levels above, since the state at a charge of −1 misses being stable by 0.29 eV where it comes nearest. In that state, with one unpaired electron and 59% of the atoms' spin on three Te, it has 1 Te at 2.71 Å, where Te had 1 Te at 2.84 Å (of which 1 Te is now 3.86 Å away), and lies 0.5 Å off the site, and one Te atom has moved 1.0 Å away from the defect's site. Stiff modes rule the phonons' mean energy, so the Huang–Rhys factor is a lower bound. In our tests in GaN, this method's emission peaks were 0.15 to 0.9 eV too low.", "That near the conduction-band bottom, and at so high a charge, (0/−2) may not lie in the gap at all, given the error of the correction for the cell's size.", "With the Fermi level less than 0.06 eV below the conduction-band bottom its energy is below zero, so it would form until it had pushed the Fermi level back.", "The level (0/−2) lies inside r²SCAN's own conduction band, and would leave the gap if it moved with that edge to HSE06's. An electron that might trap itself beside it wasn't sought. Only the nearest neighbours are listed, so longer bonds may be left out."], "on_the_method": {"known_error": "This sort of defect wasn't checked systematically, but donors' levels deeper than 0.1 eV were 0.4 eV from measured ones on average, and anion vacancies' 0.6 eV; formation energies were 0.5 eV off for Schottky and Frenkel pairs, nearly all in halides, and a like calculation of neutral oxygen vacancies was 0.8 eV off."}}, "run_times": {"this_property": ["Our DFT code, r²SCAN single point, 2 runs (20 atoms): 14 s (16 k-points) and 23 s (48 k-points) on 4 vCPUs.", "Our DFT code, r²SCAN single point with band energies, 4 runs (20 atoms, 36 k-points): from 42 s (bands at 4 k-points) to 93 s (bands at 19 k-points) on 4 vCPUs, summing to 5.1 min.", "Our DFT code, HSE06 single point with band energies (20 atoms, 10 k-points, bands at 4 k-points): 2.5 min on 32 vCPUs (Intel Xeon).", "Our DFT code, r²SCAN single point with band energies (20 atoms, 30 k-points, bands at 4 k-points): 60 s on 4 vCPUs (Intel Xeon).", "Our DFT code, r²SCAN DFPT Γ-point phonons, permittivity and Born charges with their ground state (20 atoms, 36 k-points, 108-point k-mesh for the density and further k-points of its own for the field's response): 11 min on 16 vCPUs (Intel Xeon).", "pydefect, finite-size charge corrections, 22 runs: 2 to 5 s each on 4 vCPUs (AMD EPYC), summing to 69 s.", "Its runs, timed or not, include those on the perfect crystal, and any on an element, but not those behind its hull of competing phases."]}}